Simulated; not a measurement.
{"formula": "Pb2Nb2O3(SeO3)4", "space_group": "C2/c", "property": "relaxed structure and ground state", "method": {"name": "r²SCAN0", "program": "dft", "in_general": "The crystal is relaxed with density functional theory in a plane-wave PAW code, using r²SCAN0, a hybrid of r²SCAN with a quarter of exact exchange, with spin. DFT starts from a learned potential's guess (PET-MAD or PET-OMat) where that lies near the starting structure, and from the starting structure too where the guess goes far. A few collinear magnetic orders are tried wherever a moment survives, and the relaxation keeps the starting symmetry unless such an order lowers it. All this is at 0 K, for perfectly ordered crystals, without zero-point energy, spin–orbit coupling, a Hubbard U or long-range dispersion forces. Here r²SCAN relaxes each crystal first and searches its magnetic orders. r²SCAN0 then relaxes it again on a coarser k-mesh, and its energy is corrected to the usual mesh by the change that r²SCAN shows between the two. In HSE06, where we tested it, that leaves an error of about 2 meV per atom in an insulator, and up to 20 in a metal. Where both functionals give a crystal no moments and a gap of over 0.15 eV, and r²SCAN shows that the coarser mesh displaces its structure, that is corrected in the same way.", "caveats": ["Here k is in the reciprocal axes of the conventional cell. r²SCAN0 is meant for wide gaps. In our tests, those that it put under 5 eV were 0.8 eV too wide on average.", "Spin–orbit coupling, which is left out, may narrow this gap. In our tests on 186 insulators with lead, pooled over methods from PBE and r²SCAN to hybrids and G₀W₀, it took 0.3 eV off the gap in the median, and up to 1.4."]}, "values": {"volume_Å3_per_atom": 15.49, "density_g_per_cm3": 5.39, "formation_energy_eV_per_atom": -1.565, "band_gap_eV": 4.92, "least_direct_gap_eV": 4.95, "magnetic_order": "none"}, "structure": {"cell": {"a": 26.506, "b": 7.039, "c": 7.665, "beta": 94.53}, "sites": [["Pb", "8f", 0.2033, 0.109, 0.3136], ["Nb", "8f", 0.071, 0.4923, 0.2386], ["Se", "8f", 0.0793, 0.0778, 0.5143], ["Se", "8f", 0.1889, 0.3905, 0.9395], ["O", "4e", 0, 0.4999, 0.25], ["O", "8f", 0.0749, 0.2293, 0.687], ["O", "8f", 0.0753, 0.2264, 0.3387], ["O", "8f", 0.0751, 0.425, 0.0172], ["O", "8f", 0.14, 0.0239, 0.5295], ["O", "8f", 0.1482, 0.4989, 0.2902], ["O", "8f", 0.2166, 0.2344, 0.8148], ["O", "8f", 0.2337, 0.4393, 0.4521]], "relaxed_in": "r²SCAN0", "starting_structure": "a measured one from the Crystallography Open Database", "before_relaxation": {"space_group": "C2/c", "cell": {"a": 26.493, "b": 7.001, "c": 7.686, "beta": 94.5}, "sites": [["Pb", "8f", 0.2024, 0.1119, 0.3125], ["Nb", "8f", 0.071, 0.4913, 0.2371], ["Se", "8f", 0.0787, 0.0733, 0.5139], ["Se", "8f", 0.1888, 0.391, 0.938], ["O", "4e", 0, 0.4969, 0.25], ["O", "8f", 0.074, 0.2281, 0.6875], ["O", "8f", 0.0751, 0.2215, 0.3364], ["O", "8f", 0.0747, 0.4265, 0.0152], ["O", "8f", 0.1396, 0.0171, 0.532], ["O", "8f", 0.1481, 0.4935, 0.2856], ["O", "8f", 0.2171, 0.2339, 0.8131], ["O", "8f", 0.2345, 0.4374, 0.4517]]}}, "measured": ["Measured at an unlisted temperature: a = 26.493 Å, b = 7.001 Å, c = 7.686 Å and β = 94.50° (Li et al., Inorganic Chemistry, 2010; COD 4315915). The relaxed volume is 0.3% larger. In the measured cell, the relaxed fractional coordinates put every atom within 0.06 Å of its measured place."], "notes_on_the_results": {"notes": ["Relaxed Pb₂Nb₂O₃(SeO₃)₄: space group C2/c, 46 atoms in the primitive cell, 15.49 Å³ per atom, 5.39 g/cm³", "Neighbours: Pb has 7 O at 2.38 to 2.98 Å [1 more O at 3.11 Å]. Nb has 6 O at 1.77 to 2.21 Å [NbO₆ octahedron, uneven bonds, angles 81 to 101°]. Se1 and Se2 have 3 O at 1.65 to 1.71 Å [SeO₃ trigonal pyramid]. O1 has 2 Nb at 1.89 Å (177° apart). O2, O3 and O6 have 1 Se at 1.70 to 1.71 Å and 1 Nb at 2.00 to 2.05 Å (Se–O–Nb 135 to 150°). O4 has 2 Nb at 1.77 and 2.21 Å (149° apart). O5 and O7 have 1 Se at 1.65 to 1.66 Å and 2 Pb at 2.44 to 2.80 Å. O8 has 1 Se at 1.68 Å and 3 Pb (1 at 2.38, 1 at 2.65 and 1 at 2.98 Å). The shortest Nb–Nb distance is 3.78 Å.", "Formation energy: −1.565 eV per atom, from fcc Pb (space group Fm-3m), bcc Nb (space group Im-3m), trigonal Se (space group P3_121) and O₂ molecules.", "Magnetism: no moments.", "r²SCAN had relaxed the crystal to 15.74 Å³ per atom.", "Band gap (r²SCAN0): 4.92 eV, indirect, from a point near k = (0.32, 0.39, −0.18) to a point near k = (0, 0.2, 0). At their nearest, the two edges' k-points lie 0.23 Å⁻¹ apart. The least direct gap is 4.95 eV, at a point near k = (0.15, 0.35, −0.15). Spin–orbit coupling, which is left out, may narrow this gap. In our tests on 186 insulators with lead, pooled over methods from PBE and r²SCAN to hybrids and G₀W₀, it took 0.3 eV off the gap in the median, and up to 1.4. On this structure r²SCAN's gap is 3.13 eV, and its least direct gap is 3.16 eV. Here k is in the reciprocal axes of the conventional cell. r²SCAN0 is meant for wide gaps. In our tests, those that it put under 5 eV were 0.8 eV too wide on average."]}, "run_times": {"this_calculation": ["The learned potential PET-MAD, first guess at the structure, which DFT may not use (46 atoms): 17 s on 4 vCPUs (AMD EPYC).", "r²SCAN single point, 3 runs (46 atoms): from 29 s (15 k-points, spin-polarised) to 74 s (64 k-points) on 16 vCPUs, summing to 2.5 min.", "r²SCAN single point (46 atoms, 6 k-points): 12 s on 4 vCPUs (AMD EPYC).", "r²SCAN relaxation (46 atoms, 15 k-points, 7 steps): 36 s on 16 vCPUs (AMD EPYC).", "r²SCAN0 relaxation (46 atoms, 6 k-points, 10 steps): 5.2 min on 16 vCPUs (Intel Xeon).", "r²SCAN single point with band energies, 3 runs (46 atoms, 15 k-points): from 30 s (bands at 46 k-points) to 82 s (bands at 33 k-points) on 16 vCPUs, summing to 2.4 min.", "r²SCAN0 single point with band energies (46 atoms, 9 k-points, bands at 3 k-points): 87 s on 16 vCPUs (AMD EPYC).", "Together these used 3.3 vCPU-hours."]}}